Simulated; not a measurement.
{"formula": "Mg0.143Zn0.857V2O6", "space_group": "C2/m", "property": "random alloy", "of": {"alloy": "Mg1-xZnxV2O6", "x": 0.857}, "method": {"name": "r²SCAN on a special quasirandom cell of 126 atoms, at 0 K and without the entropy of mixing; the gap is HSE06's without spin–orbit coupling, self-consistent on one k-point, plus what a dense mesh adds in the end members, and with degenerate band edges averaged", "program": "The DFT code, and icet 4.0 for the arrangement", "known_error": "In our tests on 25 oxides of early transition metals to which it gave 2 to 4 eV, HSE06 missed the measured gap, mostly an edge of absorption, by 0.4 eV on average, and was usually too wide."}, "notes": ["A point with no name holds a band edge of an end member, and in the alloy may lie on a valley's slope.", "In our tests two codes' mixing energies differed by up to 1.3 meV per atom, which here would be 0.10 eV in the interaction parameter.", "The cell holds only 2 Mg atoms, so it is a rough stand-in for a random alloy, above all for the bowing.", "The distances are means over each shared site's 6 nearest atoms.", "The formation energy is relative to hcp Zn, hcp Mg, bcc V and O₂ molecules.", "The V₂O₅ on the hull lies 12 meV per atom below a measured form, which is in space group Pmmn (COD 2020756).", "Coordinates of k are in the reciprocal axes of the conventional cell."], "caution": "Some of these results are doubtful; see the notes after them.", "structure": {"cell": {"a": 9.272, "b": 3.472, "c": 6.655, "beta": 110.51}, "sites": [[{"Mg": 0.143, "Zn": 0.857}, "2a", 0, 0, 0], ["V", "4i", 0.1958, 0, 0.6606], ["O", "4i", 0.0384, 0, 0.7275], ["O", "4i", 0.3062, 0, 0.433], ["O", "4i", 0.3462, 0, 0.8883]], "relaxed_in": "r²SCAN", "starting_structure": "one between the relaxed MgV2O6 and ZnV2O6, both begun in the structure of MgV2O6, which is a measured one from the Crystallography Open Database"}, "values": {"band_gap_eV": 3.86, "band_gap_with_spin_orbit_eV": 3.86, "gap_type": null, "valence_top_at": "zone-boundary point k = (0.5, 0.5, −0.5)", "conduction_bottom_at": "near k = (0.53, 0.38, −0.52)", "least_direct_gap_eV": 3.9, "gaps_to_the_conduction_edge_at_other_points_eV": {"zone-boundary point k = (0.5, 0.5, 0)": 3.9, "near k = (0.47, 0.36, 0.34)": 3.9, "zone-boundary point k = (0, 0, 0.5)": 3.97, "near k = (0.83, 0, −0.24)": 4.22, "zone-boundary point k = (1, 0, −0.5)": 4.26}, "bowing_at_this_x_eV": 0.07, "end_members_gaps_in_this_structure_eV": {"MgV2O6": 4.16, "ZnV2O6": 3.82}, "mixing_energy_meV_per_atom": 0.2, "interaction_parameter_eV_per_shared_site": 0.013, "formation_energy_eV_per_atom": -2.377, "density_g_per_cm3": 4.26, "volume_Å3_per_atom": 11.15, "volume_above_vegards_law_percent": 0.0, "mean_nearest_neighbour_distances_Å": {"Mg–O": 2.12, "Zn–O": 2.13}}, "ground_state": {"method": "r²SCAN", "program": "dft", "energy_above_hull_meV_per_atom": 7}, "notes_on_the_results": {"notes": ["The direct and indirect gaps are too close to tell which is the smaller.", "Among measured and predicted phases the hull is of Zn2V2O7 (C2/c), V2O5 (P4/n) and MgV2O6 (C2/c), and lies 7 meV per atom below the end members in this structure, from which the mixing energy is taken.", "The structure is the supercell's average, in MgV2O6's symmetry, and the atoms lie up to 0.05 Å from its sites. A learned potential took the relaxation's first steps, and DFT finished it.", "The MgV₂O₆ on the hull lies 13 meV per atom below a measured form, which is in space group C2/m (COD 1522587)."]}, "run_times": {"this_property": ["r²SCAN single point, 4 runs (9 atoms): from 8 s (80 k-points, spin-polarised) to 9 s (450 k-points) on 4 vCPUs (AMD EPYC), summing to 35 s.", "r²SCAN relaxation, 3 runs (9 atoms): from 6 s (72 k-points, 6 steps) to 10 s (108 k-points, 6 steps) on 4 vCPUs (AMD EPYC), summing to 24 s.", "r²SCAN single point with band energies, 4 runs (9 atoms, 108 k-points): from 6 s (bands at 90 k-points) to 12 s (bands at 180 k-points) on 4 vCPUs (AMD EPYC), summing to 31 s.", "The learned potential PET-OMat, first guess at the structure, which DFT may not use (9 atoms): 13 s on 4 vCPUs (AMD EPYC).", "r²SCAN single point, 5 runs (9 atoms): from 7 s (112 k-points) to 15 s (480 k-points) on 4 vCPUs (AMD EPYC), summing to 50 s.", "r²SCAN relaxation, 3 runs (9 atoms): from 7 s (108 k-points, 2 steps) to 22 s (80 k-points, 15 steps) on 4 vCPUs (AMD EPYC), summing to 39 s.", "r²SCAN relaxation (126 atoms, 2×2×2 k-mesh, 8 steps): 2.3 min on 16 vCPUs (AMD EPYC).", "r²SCAN single point with band energies, 5 runs (9 atoms): from 5 s (14 k-points, bands at 7 k-points) to 14 s (108 k-points, bands at 166 k-points) on 4 vCPUs (AMD EPYC), summing to 38 s.", "r²SCAN single point with band energies (126 atoms, 1 k-point, bands at 11 k-points): 43 s on 16 vCPUs (AMD EPYC).", "The learned potential PET-MAD, relaxations of the shaken end members, with the choice of their supercell (126 atoms): 90 s on 4 vCPUs (AMD EPYC).", "HSE06 single point with band energies, 4 runs (9 atoms, bands at 7 k-points): from 12 s to 14 s (both of those: 108 k-points) on 16 vCPUs (AMD EPYC), summing to 52 s.", "icet and the learned potential PET-MAD, search for a special quasirandom structure, and its relaxation to start DFT from (126 atoms): 38 s on 4 vCPUs (AMD EPYC).", "r²SCAN+SOC single point with band energies, 2 runs (9 atoms, 14 k-points, bands at 7 k-points): 8 s each on 4 vCPUs (AMD EPYC).", "HSE06 single point with unfolded bands (126 atoms, 1 k-point, bands at 7 k-points): 56 min on 16 vCPUs (AMD EPYC).", "Together these used 16 vCPU-hours.", "Its runs, timed or not, include those on its pure end members."]}}